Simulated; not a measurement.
{"formula": "ZrMo2O8", "space_group": "C2/m", "property": "point defect", "of": {"defect": "O vacancy", "site": ["O", "4i", 0.1612, 0, 0.284]}, "method": {"name": "DD-RSH-CAM supercell at one k-point, with the atoms relaxed from where r²SCAN+rVV10 left them after a search in PBEsol, and corrected for its size, with r²SCAN+rVV10's changes of energy in a larger supercell of 132 atoms", "program": "VASP 6.6.1, with our DFT code for the band gap and the permittivities, and pydefect 0.10.1 for the correction", "known_error": "Seven anion vacancies' levels were 0.2 eV from measured ones on average; those tests had no larger supercell and no relaxation in the hybrid."}, "notes": ["An element's sites are numbered in the order in which the structure lists them.", "The remaining notes are on the crystal's structure and ground state.", "In a wide-gap oxide of Ti, V, Nb, Ta, Mo or W, the gap in r²SCAN+rVV10 is typically 0 to 15% below the measured edge of absorption, by our tests."], "caution": "Some of these results are doubtful; see the notes after them.", "structure": {"cell": {"a": 9.713, "b": 6.024, "c": 5.383, "beta": 94.35}, "sites": [["Zr", "2a", 0, 0, 0], ["Mo", "4i", 0.3452, 0, 0.3172], ["O", "4i", 0.1612, 0, 0.284], ["O", "4i", 0.3882, 0, 0.6325], ["O", "8j", 0.107, 0.2446, 0.8243]], "relaxed_in": "r²SCAN+rVV10", "starting_structure": "a calculated one from the Materials Project"}, "values": {"host_band_gap_eV": 5.92, "stable_charges": [2, 1, 0], "further_charges_may_be_stable": true, "transition_levels": [{"charges": "+2/+1", "above_valence_band_eV": 4.24, "below_conduction_band_eV": 1.68}, {"charges": "+1/0", "above_valence_band_eV": null, "below_conduction_band_eV": null}], "capture_of_a_carrier": {"charge_before": 1, "captures": "hole", "zero_phonon_line_eV": 4.24, "relaxation_energy_eV": 1.36, "mean_phonon_energy_meV": 93, "huang_rhys_factor": 14.6, "classical_barrier_to_nonradiative_capture_eV": 1.53, "emission_peak_if_radiative_eV": 2.88, "emission_width_at_300_K_eV": 0.86}}, "ground_state": {"method": "r²SCAN+rVV10", "program": "our DFT code", "energy_above_hull_meV_per_atom": 26, "magnetic_order": "none"}, "notes_on_the_results": {"notes": ["Charges from +2 to 0 were calculated, in a supercell of 66 atoms whose images lie 9.7 Å apart. There, at one mean-value k-point, away from Γ, VASP relaxed 23 defect structures with PBEsol, and then, with r²SCAN+rVV10, the best at each charge that the defect held. A relaxation stops, often at its first step in the second functional, once it is predicted to gain under 4 meV more in the first or 8 meV in the second, and that gain is counted. One that runs out of steps may have up to 50 meV left. The size correction (after Kumagai and Oba) uses a static permittivity of 10 to 24 by axis. Each of three sites of O had its own search through the charges. The numbers here are for the site O1, on which the defect costs least in r²SCAN+rVV10, to within 0.1 eV, in mid-gap.", "VASP then relaxed the perfect cell and two of the defect's structures in DD-RSH-CAM, on the same lattice but without dispersion forces. The perfect cell's atoms moved by up to 0.13 Å, which gained 1.62 eV, and the defect's structures were given the same moves beforehand. The valence-band top is the perfect cell's highest level, moved by r²SCAN's step from its k-point to the true top. The gap of 5.92 eV is DD-RSH-CAM's by our DFT code on r²SCAN's structure, plus the 0.32 eV by which relaxing widened it at the cell's k-point. DD-RSH-CAM's share of exact exchange falls from 100% at short range to 24% at long range, which is the inverse of the crystal's electronic permittivity, and is half way between at 0.4 Å. Where a band edge is made of d levels whose shell isn't full, DD-RSH-CAM's gap can be far too wide: by 1 to 3 eV in the monoxides from MnO to NiO (Liu et al., 2020, J. Phys.: Condens. Matter 32, 015502). In our tests it is 0.7 eV too wide in TiO₂, whose shell is empty, and in LiCoO₂, whose cobalt has no moment, it is 6.5 eV where HSE06 gives 4.2.", "With r²SCAN+rVV10, VASP also relaxed the states that are stable or nearly so in a larger supercell, of 132 atoms whose images lie 12.3 Å apart, and corrected them likewise. That changed their energies by +0.12 eV at +2 and −0.04 eV at +1. DD-RSH-CAM wasn't run in that cell, and its energies at those charges are given the same changes. A still larger cell might move a level by up to as much again, either way.", "As the Fermi level rises through the gap, the defect's charge goes from +2 to +1, then 0. (+2/+1) lies 4.24 eV above the valence-band top and 1.68 eV below the conduction-band bottom. (+1/0) isn't settled: at a charge of 0, a further electron may well be held like the one before it, but this method can't show by how much. It isn't known whether the defect can turn negative.", "Counting from the valence-band top, the study from r²SCAN+rVV10's energies, in HSE06's gap of 4.3 eV, has (+2/+1) at 2.98 eV; (+1/0) not settled. That puts (+2/+1) 1.31 eV below HSE06's conduction-band bottom. That study's energy at a charge of +1 isn't plain r²SCAN's, whose self-interaction tends to spread a carrier. The trapped electron's energy is taken from its orbital, as calculated in the same structure without that carrier.", "At a charge of +2, its nearest Mo (at first 1.75 Å away) moves about 0.65 Å outwards, and its nearest Zr (at first 2.07 Å away) moves about 0.35 Å outwards. At a charge of +1, with one unpaired electron and 81% of the atoms' spin on one Mo, its nearest Mo (at first 1.75 Å away) moves about 0.7 Å outwards, and its nearest Zr (at first 2.07 Å away) moves about 0.35 Å outwards.", "The defect's own relaxation in DD-RSH-CAM gained 0.24 eV at +2 and 0.31 eV at +1. With self-interaction taken out, the study in r²SCAN traps an electron 1.31 eV from the conduction-band bottom, at a charge of +1. Methods can differ by half an eV or more on such a carrier, even on one structure.", "At a charge of +1 the defect can capture a hole from the valence-band top, which frees 4.24 eV. The atoms then move, by 2.9 amu^½ Å in mass-weighted distance, and give 1.36 eV to phonons, so the emission peaks at 2.88 eV. Of that relaxation, 0.28 eV is the correction for the cell's size, mostly for the ions' polarisation beyond it. The motion and its forces are only those within the cell. By the forces that set off that motion, the phonons' mean energy is 93 meV, and so the Huang–Rhys factor is 15. That makes the band 0.84 eV wide at half its height in the cold, and 0.86 eV at 300 K. The two states' parabolas cross 1.5 eV up, which is the classical barrier to capture without light. Any error in DD-RSH-CAM's gap passes into these energies. Stiff modes rule the phonons' mean energy, so the Huang–Rhys factor is a lower bound. This hybrid's light wasn't checked against measurement.", "The levels on the other sites are only for information, and are from r²SCAN+rVV10's energies in the first supercell, counted from HSE06's valence-band top. On O2 it costs 0.21 eV more in mid-gap, and has (+2/+1) at 2.94 eV; (+1/0) at 3.84 eV. On O3 it costs 0.79 eV more in mid-gap, and has (+2/+1) at 3.12 eV; (+1/0) at 3.80 eV.", "The remaining notes are on the crystal's structure and ground state.", "The crystal's relaxation moved far from the starting structure.", "The crystal lies 26 meV per atom above another structure of this formula, a measured one (COD 1540280) in space group C2/c."]}, "run_times": {"this_property": ["Our DFT code, r²SCAN DFPT permittivity and Born charges with their ground state (11 atoms, 72 k-points, further k-points of its own for the field's response): 10 s on 16 vCPUs (AMD EPYC).", "Our DFT code, RPA@r²SCAN dielectric matrix at one q-point with its ground state (11 atoms, 4 k-points, 655 empty bands, 150 eV screening cutoff): 12 s on 16 vCPUs (AMD EPYC).", "Our DFT code, DD-RSH-CAM single point (11 atoms, 36 k-points): 25 s on 16 vCPUs (AMD EPYC).", "Our DFT code, DD-RSH-CAM's screened stand-in single point with band energies (11 atoms, 36 k-points, bands at 5 k-points): 61 s on 16 vCPUs (AMD EPYC).", "Our DFT code, r²SCAN single point, 2 runs (11 atoms): 8 s (72 k-points) and 14 s (240 k-points) on 4 vCPUs (AMD EPYC).", "Our DFT code, r²SCAN single point with band energies (11 atoms, 72 k-points, bands at 123 k-points): 7 s on 16 vCPUs (AMD EPYC).", "Our DFT code, r²SCAN single point with band energies, 2 runs (11 atoms): 8 s (135 k-points, bands at 4 k-points) and 9 s (72 k-points, bands at 19 k-points) on 4 vCPUs (AMD EPYC).", "Our DFT code, HSE06 single point with band energies (11 atoms, 36 k-points, bands at 5 k-points): 49 s on 16 vCPUs (AMD EPYC).", "Our DFT code, r²SCAN DFPT Γ-point phonons, permittivity and Born charges with their ground state (11 atoms, 72 k-points, further k-points of its own for the field's response): 19 s on 16 vCPUs (AMD EPYC).", "pydefect, finite-size charge corrections, 34 runs: 2 to 7 s each on 4 vCPUs, summing to 1.9 min.", "Its runs, timed or not, include those on the perfect crystal, and the semilocal search for the defect's structures."]}}